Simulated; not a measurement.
{"formula": "ICl", "space_group": "P2_1/c", "property": "the cohesive energy", "method": {"name": "diffusion Monte Carlo on cohesion, starting from the crystal as relaxed in r²SCAN+rVV10", "program": "QMCPACK 4.4.0; Quantum ESPRESSO 7.5", "as_run": ["QMCPACK calculated the energy by diffusion Monte Carlo, with the nodes of LDA's orbitals, for the structure that r²SCAN+rVV10 relaxed, and moved no atom."], "by_quantity": ["cohesive energy: diffusion Monte Carlo"], "in_general": "Fixed-node diffusion Monte Carlo on LDA's orbitals with ccECP pseudopotentials, extrapolated from two supercells and two time steps, without vibrations or spin–orbit coupling. In our tests this set-up missed twelve simple crystals' measurements without zero-point energy (Goldzak et al., 2022) by 0.05 eV per atom on average and 0.12 at most. r²SCAN's average was 0.06. This set-up missed some compounds of Ti or later groups' metals by up to 0.8. Quantum ESPRESSO gives the crystal's orbitals and size corrections, and QMCPACK its energy. The free atoms are QMCPACK's on PySCF's orbitals, or PySCF's alone for H, Li, Be, Na and Mg. Our own scripts extrapolate the energies.", "caveats": ["Spin–orbit coupling, which is left out, lowers the free atoms by about 0.17 eV per atom, by measured or calculated levels, so the cohesive energy of ICl is too high by up to about that much, here and in a functional alike.", "The error is that of the walks' statistics and of the extrapolation from two supercells to an endless crystal, with an allowance for the fixed nodes and the pseudopotentials. That allowance, 0.06 eV per atom, mostly cancels between two forms of one formula. But a run scatters by about 0.02, or about its statistical error where that is larger, and such scatter doesn't cancel."]}, "notes": ["QMCPACK calculated the energy by diffusion Monte Carlo, with the nodes of LDA's orbitals, for the structure that r²SCAN+rVV10 relaxed, and moved no atom.", "The error is that of the walks' statistics and of the extrapolation from two supercells to an endless crystal, with an allowance for the fixed nodes and the pseudopotentials. That allowance, 0.06 eV per atom, mostly cancels between two forms of one formula. But a run scatters by about 0.02, or about its statistical error where that is larger, and such scatter doesn't cancel. The statistical error is a chosen aim, which longer walks would lower."], "structure": {"cell": {"a": 11.873, "b": 4.282, "c": 11.72, "beta": 116.43}, "sites": [["I", "4e", 0.1859, 0.1255, 0.1104], ["I", "4e", 0.2933, 0.6259, 0.8667], ["Cl", "4e", 0.091, 0.1452, 0.3835], ["Cl", "4e", 0.4679, 0.6461, 0.3455]], "relaxed_in": "r²SCAN+rVV10", "starting_structure": "a measured one from the Crystallography Open Database"}, "values": {"cohesive_energy_by_diffusion_Monte_Carlo_in_eV_per_atom": 1.48, "correction_by_diffusion_Monte_Carlo_to_the_cohesive_energy_in_eV_per_atom": -0.15}, "notes_on_the_results": {"notes": ["Cohesive energy by diffusion Monte Carlo: 1.48 ± 0.10 eV per atom, from free atoms with the same pseudopotentials, without zero-point motion.", "r²SCAN+rVV10 itself gives 1.63 eV per atom, so the correction by diffusion Monte Carlo is −0.15 ± 0.10.", "The walks were in supercells of 16 and 48 atoms at a time step of 0.025 Ha⁻¹, and in the smaller at 0.05 too. Their cohesive energies were first corrected in LDA, by −0.502 and +0.001 eV per atom for their k-points, and by −0.322 and −0.107 for their size, after Kwee, Zhang and Krakauer (2008). The extrapolation to an endless crystal then changes the larger's by +0.064, and that to no time step by +0.026. The walks' statistics alone give an error of 0.039. Spin–orbit coupling, which is left out, lowers the free atoms by about 0.17 eV per atom, by measured or calculated levels, so the cohesive energy of ICl is too high by up to about that much, here and in a functional alike."], "on_the_method": {"uncertainty_of_the_calculation": {"cohesive energy": "0.1 eV per atom"}}}, "run_times": {"this_calculation": ["Quantum ESPRESSO, LDA ground states without and with the KZK finite-size correction (16 atoms, 24 k-points, 150 Ry cutoff): 9.7 min on 16 vCPUs (AMD EPYC)."]}}